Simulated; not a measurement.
{"what": "The passage of one Cu atom through monolayer 1H-MoS₂ with one S vacancy in the upper face, at 2% biaxial tension.", "series": ["Metals through monolayer 1H-MoS₂ with one S vacancy in the upper face, at 2% biaxial tension (the metal changes)", "Cu through monolayer 1H-MoS₂ with one S vacancy in the upper face, under biaxial tension (the strain changes)"], "method": "Plane-wave PAW DFT in our DFT code, with a smooth cutoff about 450 eV, Gaussian smearing of 0.01 eV, a dipole correction and a search for lower electronic states at each minimum and top. Structures, and every value that names no other method, are from r²SCAN+rVV10 on Γ alone, at its own lattice constant. The values of HSE06+rVV10, rev-vdW-DF2, RPBE are single points at those structures, and not their own minima or saddles. HSE06's rVV10 has our DFT code's own fitted damping. RPBE has no dispersion. Each value under energies includes the change that r²SCAN+rVV10 gave on a Γ-centred 3×3 k-mesh. The periodic cell is neutral, with one guest, and the sheet free-standing, with no substrate, metal film or field. Energies are static, with no zero-point or thermal terms, and with collinear spin and no spin–orbit coupling.", "search": "The learned potential PET-MAD-S 1.6 proposed the structures: it dropped the atom on up to ten spots of each face (or of one, where they're alike) and put it at 16 random places in the sheet, all within 2.5 Å of the defect's middle, and relaxed 14 ways through, of which 3 had their minima relaxed in DFT. The minima and tops given here were then relaxed in r²SCAN+rVV10, with every atom free and the cell fixed, the tops by a climbing elastic band. The atom was also dropped into the widest channel in r²SCAN+rVV10 itself. The path is the lowest over all those hops, which may be joined through copies by symmetry. Hops that looked far lower than the highest weren't climbed. No path was tried on which the atom stays behind in place of one of the sheet's, so a lower route may exist.", "lab_check": "The barriers are unchecked, as we found no measured one for a metal's passage through a known opening. Against related measurements, mostly on supported sheets or bulk crystals, r²SCAN+rVV10 missed two of our marks. Taking a top under the free atom's energy plus 0.3 eV as passable, it gave 4 of 5 reported outcomes (3 of them inferred with DFT's help), but not the only one that was blocked, Au at bilayer silica. For K on graphene it gave a binding 46% (0.46 eV) stronger, and a height just over 7% lower, than those on graphite, against marks of 25% and 7%. It met our marks on 6 bond lengths in graphene's holes (1.2% off on average; 4 are EXAFS fits of N-doped carbon powders) and on adatoms' sites and magnetism (5 of 6 right, but not Co's site).", "known_errors": "The search can miss a lower path or minimum. A second one, with other random starts and twice the effort, moved 5 of 58 random cases' barriers by over 0.1 eV: one down by 0.4 eV (53%), and four up by 8 to 14%. Another learned potential led DFT to a barrier over 0.1 eV lower in 2 of 27 (by 4 to 5%), and to such a deeper minimum in 1 of 28 (by 7% of its binding). Cells about twice as large moved 10 barriers by 0.05 eV on average (1.5% of their mean, but 45% of the smallest), and their binding energies by up to 7%, though the cases that depend most on the k-mesh weren't among them. In 4 cases VASP, on the same structures, differed by up to 0.02 eV in the barrier (at most 8%) and up to 0.13 eV in the binding energy (29% of that one).", "definitions": "A minimum counts if the guest has pulled none of the sheet's atoms from its place and lies within 3.3 Å of the defect's axis, or else only where no other was found. A landing is the lowest such one that an atom dropped from that side relaxed into, which can lie within the sheet, or at which the proposed paths stopped at over 2.1 Å from the middle on that side, if the way from there has the same top. A barrier is the path's top over that landing, so it leaves out the energy to get away again afterwards. The binding energy is the free atom's and the empty sheet's, less that of the deepest minimum that counts, which needn't lie on the path. A height is over the sheet's middle plane, as that lies about the atom. The solid metal is fcc Cu.", "empty_sheet": {"cell": "Mo27S53", "unstrained_lattice_constant_A": 3.172, "faces_are_alike": false, "widest_straight_channel_radius_to_the_nuclei_A": 1.81, "cell_moment_muB": {"r²SCAN+rVV10": 0.0, "HSE06+rVV10": 0.0, "rev-vdW-DF2": 0.0, "RPBE": 0.0}, "highest_filled_and_lowest_empty_level_from_the_upper_vacuum_eV": {"r²SCAN+rVV10": [-5.96, -4.96], "HSE06+rVV10": [-6.25, -4.8]}, "about": "This is the lowest form that was found from starts near the plain cut. One whose atoms have hopped to other sites could be lower.", "largest_move_as_the_opening_relaxed_A": 0.09}, "free_atom_moment_muB": {"r²SCAN+rVV10": 1.0, "HSE06+rVV10": 1.0, "rev-vdW-DF2": 1.0, "RPBE": 1.0}, "energies": {"barrier_from_above_eV": {"r²SCAN+rVV10": 3.77, "HSE06+rVV10": 3.68, "rev-vdW-DF2": 3.95, "RPBE": 4.02}, "barrier_from_below_eV": {"r²SCAN+rVV10": 2.82, "HSE06+rVV10": 2.78, "rev-vdW-DF2": 2.81, "RPBE": 2.95}, "binding_energy_eV": {"r²SCAN+rVV10": 3.48, "HSE06+rVV10": 3.28, "rev-vdW-DF2": 3.05, "RPBE": 2.41}, "top_over_the_free_atom_eV": {"r²SCAN+rVV10": 0.29, "HSE06+rVV10": 0.4, "rev-vdW-DF2": 0.91, "RPBE": 1.61}, "deepest_minimum_over_the_solid_metal_eV": {"r²SCAN+rVV10": 0.66}, "top_over_the_solid_metal_eV": {"r²SCAN+rVV10": 4.43}, "deepest_minimum_over_an_adatom_on_the_perfect_sheet_eV": {"r²SCAN+rVV10": -1.53, "HSE06+rVV10": -1.65, "rev-vdW-DF2": -1.62, "RPBE": -1.59}, "top_over_an_adatom_on_the_perfect_sheet_eV": {"r²SCAN+rVV10": 2.24, "HSE06+rVV10": 2.04, "rev-vdW-DF2": 2.33, "RPBE": 2.43}}, "agreement": {"barrier_from_above": "The 4 functionals span 0.34 eV (9% of r²SCAN+rVV10's value), and agree on the sign.", "binding_energy": "The 4 functionals span 1.07 eV (31% of r²SCAN+rVV10's value), and agree on the sign.", "top_over_the_free_atom": "The 4 functionals span 1.32 eV (455% of r²SCAN+rVV10's value), and agree on the sign."}, "rates": {"about": "log₁₀ of the passages a second of an atom at the upper landing, by Arrhenius's law with an assumed, and not calculated, attempt frequency of 10¹³ per second. It leaves out getting away on the far side, and the atom's leaving by easier ways.", "at_100_C": {"r²SCAN+rVV10": -37.9, "HSE06+rVV10": -36.7, "rev-vdW-DF2": -40.3, "RPBE": -41.3, "spread_in_decades": 4.6}, "at_400_C": {"r²SCAN+rVV10": -15.2, "HSE06+rVV10": -14.6, "rev-vdW-DF2": -16.6, "RPBE": -17.1, "spread_in_decades": 2.5}}, "landing_from_above": {"height_A": 1.74, "nearest_neighbours_A": {"Mo": [2.59, 2.6, 2.6]}, "guest_hirshfeld_moment_muB": 0.11, "guest_bader_charge_e": 0.08, "largest_move_of_a_sheet_atom_A": 0.1, "cell_moment_muB": {"r²SCAN+rVV10": 1.0, "HSE06+rVV10": 1.0, "rev-vdW-DF2": 1.0, "RPBE": 1.0}, "highest_filled_and_lowest_empty_level_from_the_upper_vacuum_eV": {"r²SCAN+rVV10": [-5.35, -5.01], "HSE06+rVV10": [-5.77, -4.87]}}, "landing_from_below": {"height_A": -2.64, "nearest_neighbours_A": {"S": [2.22, 2.22, 2.22], "Mo": [2.64]}, "guest_hirshfeld_moment_muB": 0.0, "guest_bader_charge_e": 0.58, "largest_move_of_a_sheet_atom_A": 0.1, "cell_moment_muB": {"r²SCAN+rVV10": 1.0, "HSE06+rVV10": 1.0, "rev-vdW-DF2": 1.0, "RPBE": 1.0}, "highest_filled_and_lowest_empty_level_from_the_upper_vacuum_eV": {"r²SCAN+rVV10": [-5.48, -4.93], "HSE06+rVV10": [-5.99, -4.8]}}, "top_of_the_path": {"height_A": -1.41, "nearest_neighbours_A": {"S": [2.08, 2.12, 2.33], "Mo": [2.6, 2.67, 2.68]}, "guest_hirshfeld_moment_muB": 0.02, "guest_bader_charge_e": 0.35, "sheet_bonds_opened": ["Mo–S from 2.38 to 3.59 Å"], "sheet_bonds_made": ["Mo–S from 4.06 to 2.59 Å"], "largest_move_of_a_sheet_atom_A": 1.25, "cell_moment_muB": {"r²SCAN+rVV10": 1.0, "HSE06+rVV10": 1.0, "rev-vdW-DF2": 1.0, "RPBE": 1.0}, "highest_filled_and_lowest_empty_level_from_the_upper_vacuum_eV": {"r²SCAN+rVV10": [-5.75, -5.28], "HSE06+rVV10": [-6.13, -5.12]}, "energy_of_bending_the_sheet_alone_eV": 4.25}, "path": {"about": "From above to below, in r²SCAN+rVV10, without the finer mesh. Energies count from the landing from above, and the images' include the smearing's entropy.", "steps": [{"minimum_eV": 0.0, "height_A": 1.74, "nearest_neighbours_A": {"Mo": [2.59, 2.6, 2.6]}}, {"hop": "climbed", "top_eV": 3.74, "images_height_A": [1.74, 1.59, 1.29, 1.03, 0.07, -0.92, -1.41, -1.91, -2.48], "images_eV": [0.0, 0.63, 2.22, 2.95, 3.43, 3.51, 3.74, 2.33, 1.14], "images_cell_moment_muB": [1.0, 1.0, 3.0, 1.0, 1.0, 1.0, 1.0, 1.0, 1.0]}, {"minimum_eV": 1.14, "height_A": -2.48, "nearest_neighbours_A": {"S": [2.17, 2.18, 2.18]}}, {"hop": "not climbed, as it looked far lower than the highest"}, {"minimum_eV": 0.95, "height_A": -2.64, "nearest_neighbours_A": {"S": [2.22, 2.22, 2.22], "Mo": [2.64]}}], "crosses_this_far_from_the_axis_A": 1.4, "higher_paths_tops_eV": [3.93, 4.49]}, "structures": {"about": "Cartesian positions in Å, from r²SCAN+rVV10, of the guest and of 24 of the sheet's atoms about its way.", "cell": [[14.561, 8.407, 0.0], [-14.561, 8.407, 0.0], [0.0, 0.0, 17.0]], "empty": ["Mo 3.20 -1.85 -0.03", "Mo 1.58 0.91 -0.06", "S 3.15 0.00 1.51", "S 3.22 0.02 -1.57", "Mo -1.58 0.91 -0.06", "S 0.00 0.00 -1.59", "Mo -3.23 3.72 0.00", "S -1.57 2.73 1.51", "S -1.63 2.78 -1.57", "Mo 0.00 3.70 -0.03", "S 1.57 2.73 1.51", "S 1.63 2.78 -1.57", "S 0.00 5.57 1.53", "S 0.00 5.60 -1.53", "Mo 3.23 3.72 0.00", "Mo -3.20 -1.85 -0.03", "S -1.58 -2.73 1.51", "S -1.59 -2.80 -1.57", "Mo 0.00 -1.82 -0.06", "S 1.58 -2.73 1.51", "S 1.59 -2.80 -1.57", "Mo -4.84 0.94 0.00", "S -3.15 0.00 1.51", "S -3.22 0.02 -1.57"], "landing_from_above": ["Cu -0.01 0.08 1.71", "Mo 3.22 -1.86 -0.02", "Mo 1.67 0.91 -0.08", "S 3.21 -0.01 1.52", "S 3.27 0.00 -1.59", "Mo -1.68 0.93 -0.09", "S 0.00 0.01 -1.56", "Mo -3.23 3.73 0.00", "S -1.60 2.73 1.50", "S -1.63 2.82 -1.58", "Mo 0.00 3.71 -0.01", "S 1.59 2.73 1.51", "S 1.63 2.81 -1.57", "S 0.00 5.58 1.54", "S 0.00 5.61 -1.52", "Mo 3.23 3.73 0.00", "Mo -3.22 -1.85 -0.02", "S -1.60 -2.73 1.52", "S -1.60 -2.80 -1.56", "Mo 0.01 -1.84 -0.04", "S 1.60 -2.74 1.52", "S 1.60 -2.81 -1.56", "Mo -4.86 0.93 -0.01", "S -3.21 0.00 1.51", "S -3.28 -0.01 -1.59"], "landing_from_below": ["Cu -1.60 0.93 -2.70", "Mo 3.22 -1.86 -0.01", "Mo 1.63 0.99 -0.11", "S 3.15 0.02 1.50", "S 3.27 0.00 -1.57", "Mo -1.58 0.91 -0.06", "S 0.06 -0.04 -1.59", "Mo -3.24 3.73 0.00", "S -1.56 2.74 1.49", "S -1.62 2.86 -1.60", "Mo 0.02 3.73 -0.04", "S 1.59 2.77 1.50", "S 1.65 2.84 -1.60", "S 0.01 5.58 1.53", "S 0.01 5.63 -1.53", "Mo 3.23 3.75 -0.01", "Mo -3.22 -1.89 -0.04", "S -1.60 -2.76 1.50", "S -1.64 -2.85 -1.60", "Mo -0.04 -1.90 -0.11", "S 1.56 -2.74 1.50", "S 1.64 -2.83 -1.57", "Mo -4.85 0.94 0.00", "S -3.15 -0.02 1.49", "S -3.29 -0.03 -1.60"], "top_of_the_path": ["Cu -0.34 1.73 -1.60", "Mo 3.29 -1.91 -0.05", "Mo 1.77 0.80 -0.24", "S 3.19 -0.05 1.47", "S 3.41 -0.07 -1.66", "Mo -2.63 1.51 -0.38", "S 0.19 -0.27 -1.70", "Mo -3.19 4.03 0.00", "S -1.57 2.86 1.32", "S -1.69 3.36 -1.85", "Mo 0.05 3.93 -0.14", "S 1.56 2.66 1.35", "S 1.69 2.86 -1.69", "S 0.03 5.63 1.55", "S 0.03 5.83 -1.56", "Mo 3.24 3.71 -0.03", "Mo -3.27 -1.94 -0.05", "S -1.55 -2.70 1.48", "S -1.63 -2.89 -1.58", "Mo 0.12 -2.02 -0.13", "S 1.67 -2.77 1.52", "S 1.73 -2.94 -1.61", "Mo -5.06 0.71 -0.02", "S -3.26 0.00 1.39", "S -3.49 -0.24 -1.74"]}, "run_times": ["relaxation with r²SCAN+rVV10 in our DFT code (3 atoms): 6 s on 8 vCPUs (AMD EPYC).", "starting structures, relaxed by the learned potential PET-MAD-S 1.6 (80 atoms): 47 s on 4 vCPUs (AMD EPYC).", "r²SCAN+rVV10 relaxations in our DFT code, with searches for lower electronic states, 21 runs (80 to 81 atoms): 99 to 381 s each on 16 vCPUs (AMD EPYC).", "a search for resting places and paths, by the learned potential PET-MAD-S 1.6 (81 atoms): 1,559 s on 8 vCPUs (AMD EPYC).", "r²SCAN+rVV10 climbing elastic band in our DFT code, with a search for lower electronic states at its top, 4 runs (81 atoms): 1,192 to 2,168 s each on 16 vCPUs (AMD EPYC).", "single points in our DFT code, with searches for lower electronic states, by r²SCAN+rVV10, rev-vdW-DF2, RPBE, 5 runs (1 to 81 atoms): 31 to 1,368 s each on 16 vCPUs (AMD EPYC).", "HSE06+rVV10 single point in our DFT code, started from r²SCAN+rVV10's, with searches for lower electronic states, 5 runs (1 to 81 atoms): 22 to 66 s each on one H200.", "single points in our DFT code, with searches for lower electronic states, by r²SCAN+rVV10 (80 atoms): 566 s on 16 vCPUs (AMD EPYC).", "r²SCAN+rVV10 relaxation of the solid metal in our DFT code (1 atoms): 8 s on 8 vCPUs (AMD EPYC)."]}